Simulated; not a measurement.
{"material": "CaSnO₃/YLuO₃ on KTaO₃(001)", "family": "junctions of perovskite oxides", "design": {"substrate": "KTaO3", "face": "001", "first": "CaSnO3", "second": "YLuO3"}, "junction": "CaSnO₃/YLuO₃ on KTaO₃(001)", "structure": "perovskite", "substrate": "KTaO₃", "face": "(001)", "method": {"program": "dft", "version": "0.2.0 for most permittivities and relaxations of superlattices", "settings": "PAW at 520 eV. Each layer is relaxed in r²SCAN as a strained bulk crystal. Its band edges are those of a dielectric-dependent hybrid, which is PBE0 with its share of exact exchange set once to the inverse of the layer's electronic permittivity in r²SCAN. r²SCAN adds the shifts from a finer k-mesh and from spin–orbit coupling. The potentials at the atoms of an r²SCAN superlattice line up the two layers, whose middles are held while the interfaces relax, and the barriers are the mean of its two interfaces'."}, "check_against_measurements": {"summary": "The barrier for holes was compared with five measured junctions (Schafranek et al., 2011; Treske et al., 2015; Baniecki et al., 2017; Kim et al., 2019; Hoffmann et al., 2026), which are too few for a verdict. Two of the five are photoemission values that their authors think 0.3 and 0.4 eV too small, and two more junctions were left out since laboratories disagree. Its mean error was 0.58 eV in a value, more than the measured values' mean size of 0.34 eV, and 0.43 eV in a change between two junctions, which beats predicting no change (0.73 eV) only through one of the five. Two barriers calculated as 1.1 eV were measured as 0.16 and 0.30 eV, and one calculated as −0.54 eV as 0.15 eV. HSE06, which hadn't been chosen beforehand, did better on the same five, with 0.37 eV in a value and 0.16 eV in a change. The barrier for electrons did worse than predicting no change, with a mean error of 1.2 eV on six junctions, whose values were derived from valence offsets and gaps, or from tunnelling fits that their authors call underestimates (Kim et al., 2017 and 2019; Cho et al., 2021). Alloys and the gaps are unchecked.", "properties": {"barrier for holes": {"bar": "missed, with too few cases, an error in a change of 0.43 eV, against a bar of 0.35 and 0.73 for predicting no change, and an error in a value of 0.58 eV, against a bar of 0.17", "least_change_taken_as_resolved": "0.75 eV"}}, "failed": {"barrier for electrons": "an error in a change of 0.83 eV, against a bar of 0.13 and 0.27 for predicting no change"}}, "warnings": "An alloy is one small ordered cell, the interfaces are undoped, and the atoms don't vibrate. Whether a layer could be grown, or would relax its strain, separate or take another structure, is untested. Each bulk layer keeps a centre of inversion, so a ferroelectric is calculated unpolarised. The superlattice's free planes can polarise. In five junctions with a titanate, barring their moves in the plane changed the r²SCAN line-up by up to 0.05 eV. Relaxed in the DFT code's r²SCAN, eleven alloys' lattice constants lay from 0.1% below to 0.8% above the interpolated ones, so an alloy's strains can be out by that much. Two B cations in equal amounts are in rock-salt order, whose gap may be far from a random alloy's. The layers share an AO plane at one interface and a BO₂ plane at the other, and the barriers are the mean of the two. Those planes leave no charge even where the cations' valences differ, so any electron gas is left out.", "definitions": "The barrier for electrons is the second layer's conduction edge less the first's, and that for holes is the first's valence edge less the second's. Of the four methods, the last is the result, and the only one that the check against measurements speaks of. The substrate only sets the lattice in the plane. Strain is positive under tension, against a lattice that in an alloy is interpolated linearly between calculated ones.", "barriers_from_the_first_layer_into_the_second_eV": {"r²SCAN": {"electrons": 2.871, "holes": -1.39}, "HSE06": {"electrons": 2.926, "holes": -1.103}, "dielectric-dependent hybrid": {"electrons": 2.904, "holes": -1.183}, "that hybrid with spin–orbit coupling": {"electrons": 2.899, "holes": -1.382}}, "calculated_alignment": "staggered (type II)", "layers": [{"material": "CaSnO₃", "is_an_ordered_model_of_an_alloy": false, "strains_along_the_cell_vectors_in_the_plane_percent": [0.89, 0.89], "principal_strains_in_the_plane_percent": [0.89, 0.89], "strain_along_the_growth_percent": -0.7, "mean_bonds_A": {"Sn–O": 2.07}, "mean_B_O_B_angles_degrees": {"in the plane": 148.1, "across the plane": 144.8}, "electronic_permittivity_r2scan": 3.96, "share_of_exact_exchange": 0.253, "orbitals_of_the_edges_r2scan": {"valence": {"O 2p": 0.99}, "conduction": {"O 2s": 0.24, "O 2p": 0.232, "Sn 5s": 0.384, "Ca 3s": 0.007, "Ca 4s": 0.137}}, "gap_eV": {"r²SCAN": 3.179, "HSE06": 4.072, "dielectric-dependent hybrid": 4.824, "that hybrid with spin–orbit coupling": 4.827}, "structure_before_relaxing_A": {"symbols": ["O", "O", "O", "O", "O", "O", "O", "O", "O", "O", "O", "O", "Sn", "Sn", "Sn", "Sn", "Ca", "Ca", "Ca", "Ca"], "cell": [[5.643, 0.0, 0.0], [0.0, 5.643, 0.0], [0.0, 0.0, 7.866878]], "positions": [[1.269675, 1.551825, -0.196689], [4.091175, 1.269675, 0.196689], [1.551825, 4.373325, -0.196689], [4.373325, 4.091175, 0.196689], [0.282125, 0.0, 1.96672], [2.539375, 2.8215, 1.96672], [1.269675, 1.551825, 4.130128], [4.091175, 1.269675, 3.73675], [1.551825, 4.373325, 4.130128], [4.373325, 4.091175, 3.73675], [-0.282125, 0.0, 5.900159], [3.103625, 2.8215, 5.900159], [0.0, 0.0, 0.0], [2.8215, 2.8215, 0.0], [0.0, 0.0, 3.933439], [2.8215, 2.8215, 3.933439], [2.8215, 0.0, 1.96672], [0.0, 2.8215, 1.96672], [2.8215, 0.0, 5.900159], [0.0, 2.8215, 5.900159]]}, "structure_after_relaxing_A": {"symbols": ["O", "O", "O", "O", "O", "O", "O", "O", "O", "O", "O", "O", "Sn", "Sn", "Sn", "Sn", "Ca", "Ca", "Ca", "Ca"], "cell": [[5.643, 0.0, 0.0], [0.0, 5.643, 0.0], [0.0, 0.0, 7.853621]], "positions": [[1.133574, 1.678957, 7.433185], [3.955074, 1.142543, 0.420437], [1.687926, 4.500457, 7.433185], [4.509426, 3.964043, 0.420437], [0.583394, 0.215783, 1.963405], [2.238106, 3.037283, 1.963405], [1.133574, 1.678957, 4.347247], [3.955074, 1.142543, 3.506374], [1.687926, 4.500457, 4.347247], [4.509426, 3.964043, 3.506374], [5.059606, -0.215783, 5.890216], [3.404894, 2.605717, 5.890216], [-0.0, -0.0, 0.0], [2.8215, 2.8215, 0.0], [0.0, -0.0, 3.926811], [2.8215, 2.8215, 3.926811], [2.88432, -0.271261, 1.963405], [-0.06282, 2.550239, 1.963405], [2.75868, 0.271261, 5.890216], [0.06282, 3.092761, 5.890216]]}}, {"material": "YLuO₃", "is_an_ordered_model_of_an_alloy": false, "strains_along_the_cell_vectors_in_the_plane_percent": [-1.93, -1.93], "principal_strains_in_the_plane_percent": [-1.93, -1.93], "strain_along_the_growth_percent": 3.09, "mean_bonds_A": {"Lu–O": 2.201}, "warning": "The spin–orbit shift of a valence edge with Lu 4f in it is r²SCAN's, and is too large. In LaLuO₃ the DFT code gives 0.21 eV in r²SCAN, and 0.04 eV in the hybrid itself.", "mean_B_O_B_angles_degrees": {"in the plane": 135.5, "across the plane": 132.5}, "electronic_permittivity_r2scan": 4.13, "share_of_exact_exchange": 0.242, "orbitals_of_the_edges_r2scan": {"valence": {"O 2p": 0.689, "Lu 5p": 0.01, "Lu 4f": 0.299}, "conduction": {"O 2s": 0.191, "O 2p": 0.056, "Lu 5s": 0.011, "Lu 6s": 0.156, "Lu 5d": 0.072, "Y 4s": 0.01, "Y 5s": 0.306, "Y 4d": 0.199}}, "gap_eV": {"r²SCAN": 4.66, "HSE06": 5.895, "dielectric-dependent hybrid": 6.544, "that hybrid with spin–orbit coupling": 6.344}, "structure_before_relaxing_A": {"symbols": ["O", "O", "O", "O", "O", "O", "O", "O", "O", "O", "O", "O", "Lu", "Lu", "Lu", "Lu", "Y", "Y", "Y", "Y"], "cell": [[5.643, 0.0, 0.0], [0.0, 5.643, 0.0], [0.0, 0.0, 8.23266]], "positions": [[1.269675, 1.551825, -0.205826], [4.091175, 1.269675, 0.205826], [1.551825, 4.373325, -0.205826], [4.373325, 4.091175, 0.205826], [0.282137, 0.0, 2.058165], [2.539363, 2.8215, 2.058165], [1.269675, 1.551825, 4.322156], [4.091175, 1.269675, 3.910504], [1.551825, 4.373325, 4.322156], [4.373325, 4.091175, 3.910504], [-0.282137, 0.0, 6.174495], [3.103637, 2.8215, 6.174495], [0.0, 0.0, 0.0], [2.8215, 2.8215, 0.0], [0.0, 0.0, 4.11633], [2.8215, 2.8215, 4.11633], [2.8215, 0.0, 2.058165], [0.0, 2.8215, 2.058165], [2.8215, 0.0, 6.174495], [0.0, 2.8215, 6.174495]]}, "structure_after_relaxing_A": {"symbols": ["O", "O", "O", "O", "O", "O", "O", "O", "O", "O", "O", "O", "Lu", "Lu", "Lu", "Lu", "Y", "Y", "Y", "Y"], "cell": [[5.643, 0.0, 0.0], [0.0, 5.643, 0.0], [0.0, 0.0, 8.388643]], "positions": [[1.095072, 1.726242, 7.70552], [3.916572, 1.095258, 0.683124], [1.726428, 4.547742, 7.70552], [4.547928, 3.916758, 0.683124], [0.825901, 0.409324, 2.097161], [1.995599, 3.230824, 2.097161], [1.095072, 1.726242, 4.877446], [3.916572, 1.095258, 3.511198], [1.726428, 4.547742, 4.877446], [4.547928, 3.916758, 3.511198], [4.817099, -0.409324, 6.291483], [3.647401, 2.412176, 6.291483], [-0.0, 0.0, 0.0], [2.8215, 2.8215, 0.0], [0.0, 0.0, 4.194322], [2.8215, 2.8215, 4.194322], [2.958009, -0.304201, 2.097161], [-0.136509, 2.517299, 2.097161], [2.684991, 0.304201, 6.291483], [0.136509, 3.125701, 6.291483]]}}], "superlattice": {"thicknesses_A": {"CaSnO₃": 21.6, "YLuO₃": 27.3}, "atoms_held": [1, 3, 6, 8, 11, 14, 17, 20, 23, 26, 29, 31, 34, 36, 39, 42, 45, 48, 51, 53, 56, 59, 63, 66, 70, 73, 76, 79, 82, 85, 89, 92, 95, 98, 102, 105, 108, 111, 115, 118], "structure_before_relaxing_A": {"symbols": ["O", "O", "O", "O", "O", "O", "O", "O", "O", "O", "O", "O", "O", "O", "O", "O", "O", "O", "O", "O", "O", "O", "O", "O", "O", "O", "O", "O", "O", "O", "O", "O", "O", "Sn", "Sn", "Sn", "Sn", "Sn", "Sn", "Sn", "Sn", "Sn", "Sn", "Sn", "Ca", "Ca", "Ca", "Ca", "Ca", "Ca", "Ca", "Ca", "Ca", "Ca", "Ca", "O", "O", "O", "O", "O", "O", "O", "O", "O", "O", "O", "O", "O", "O", "O", "O", "O", "O", "O", "O", "O", "O", "O", "O", "O", "O", "O", "O", "O", "O", "O", "O", "O", "O", "O", "O", "O", "O", "O", "Lu", "Lu", "Lu", "Lu", "Lu", "Lu", "Lu", "Lu", "Lu", "Lu", "Lu", "Lu", "Lu", "Y", "Y", "Y", "Y", "Y", "Y", "Y", "Y", "Y", "Y", "Y", "Y", "Y"], "cell": [[5.643, 0.0, 0.0], [0.0, 5.643, 0.0], [0.0, 0.0, 48.860547]], "positions": [[1.133574, 1.678957, 48.440111], [1.133574, 1.678957, 7.433185], [1.133574, 1.678957, 15.286806], [3.955074, 1.142543, 8.274058], [3.955074, 1.142543, 16.127679], [1.687926, 4.500457, 48.440111], [1.687926, 4.500457, 7.433185], [1.687926, 4.500457, 15.286806], [4.509426, 3.964043, 8.274058], [4.509426, 3.964043, 16.127679], [0.583394, 0.215783, 1.963405], [0.583394, 0.215783, 9.817026], [0.583394, 0.215783, 17.670647], [2.238106, 3.037283, 1.963405], [2.238106, 3.037283, 9.817026], [2.238106, 3.037283, 17.670647], [1.133574, 1.678957, 4.347247], [1.133574, 1.678957, 12.200868], [1.133574, 1.678957, 20.054489], [3.955074, 1.142543, 3.506374], [3.955074, 1.142543, 11.359995], [3.955074, 1.142543, 19.213616], [1.687926, 4.500457, 4.347247], [1.687926, 4.500457, 12.200868], [1.687926, 4.500457, 20.054489], [4.509426, 3.964043, 3.506374], [4.509426, 3.964043, 11.359995], [4.509426, 3.964043, 19.213616], [5.059606, 5.427217, 5.890216], [5.059606, 5.427217, 13.743837], [3.404894, 2.605717, 5.890216], [3.404894, 2.605717, 13.743837], [3.404894, 2.605717, 21.597458], [-0.0, -0.0, -0.0], [-0.0, -0.0, 7.853621], [-0.0, -0.0, 15.707242], [2.8215, 2.8215, 7.853621], [2.8215, 2.8215, 15.707242], [-0.0, -0.0, 3.926811], [-0.0, -0.0, 11.780432], [-0.0, -0.0, 19.634053], [2.8215, 2.8215, 3.926811], [2.8215, 2.8215, 11.780432], [2.8215, 2.8215, 19.634053], [2.88432, 5.371739, 1.963405], [2.88432, 5.371739, 9.817026], [2.88432, 5.371739, 17.670647], [5.58018, 2.550239, 1.963405], [5.58018, 2.550239, 9.817026], [5.58018, 2.550239, 17.670647], [2.75868, 0.271261, 5.890216], [2.75868, 0.271261, 13.743837], [0.06282, 3.092761, 5.890216], [0.06282, 3.092761, 13.743837], [0.06282, 3.092761, 21.597458], [1.095072, 1.726242, 23.011495], [1.095072, 1.726242, 31.400138], [1.095072, 1.726242, 39.788781], [3.916572, 1.095258, 24.377742], [3.916572, 1.095258, 32.766385], [3.916572, 1.095258, 41.155028], [3.916572, 1.095258, 0.683124], [1.726428, 4.547742, 23.011495], [1.726428, 4.547742, 31.400138], [1.726428, 4.547742, 39.788781], [4.547928, 3.916758, 24.377742], [4.547928, 3.916758, 32.766385], [4.547928, 3.916758, 41.155028], [4.547928, 3.916758, 0.683124], [0.825901, 0.409324, 25.791779], [0.825901, 0.409324, 34.180422], [0.825901, 0.409324, 42.569065], [1.995599, 3.230824, 25.791779], [1.995599, 3.230824, 34.180422], [1.995599, 3.230824, 42.569065], [1.095072, 1.726242, 28.572064], [1.095072, 1.726242, 36.960707], [1.095072, 1.726242, 45.34935], [3.916572, 1.095258, 27.205816], [3.916572, 1.095258, 35.594459], [3.916572, 1.095258, 43.983102], [1.726428, 4.547742, 28.572064], [1.726428, 4.547742, 36.960707], [1.726428, 4.547742, 45.34935], [4.547928, 3.916758, 27.205816], [4.547928, 3.916758, 35.594459], [4.547928, 3.916758, 43.983102], [4.817099, 5.233676, 21.597458], [4.817099, 5.233676, 29.986101], [4.817099, 5.233676, 38.374744], [4.817099, 5.233676, 46.763387], [3.647401, 2.412176, 29.986101], [3.647401, 2.412176, 38.374744], [3.647401, 2.412176, 46.763387], [-0.0, -0.0, 23.694618], [-0.0, -0.0, 32.083261], [-0.0, -0.0, 40.471904], [2.8215, 2.8215, 23.694618], [2.8215, 2.8215, 32.083261], [2.8215, 2.8215, 40.471904], [2.8215, 2.8215, -0.0], [-0.0, -0.0, 27.88894], [-0.0, -0.0, 36.277583], [-0.0, -0.0, 44.666226], [2.8215, 2.8215, 27.88894], [2.8215, 2.8215, 36.277583], [2.8215, 2.8215, 44.666226], [2.958009, 5.338799, 25.791779], [2.958009, 5.338799, 34.180422], [2.958009, 5.338799, 42.569065], [5.506491, 2.517299, 25.791779], [5.506491, 2.517299, 34.180422], [5.506491, 2.517299, 42.569065], [2.684991, 0.304201, 21.597458], [2.684991, 0.304201, 29.986101], [2.684991, 0.304201, 38.374744], [2.684991, 0.304201, 46.763387], [0.136509, 3.125701, 29.986101], [0.136509, 3.125701, 38.374744], [0.136509, 3.125701, 46.763387]]}, "structure_after_relaxing_A": {"symbols": ["O", "O", "O", "O", "O", "O", "O", "O", "O", "O", "O", "O", "O", "O", "O", "O", "O", "O", "O", "O", "O", "O", "O", "O", "O", "O", "O", "O", "O", "O", "O", "O", "O", "Sn", "Sn", "Sn", "Sn", "Sn", "Sn", "Sn", "Sn", "Sn", "Sn", "Sn", "Ca", "Ca", "Ca", "Ca", "Ca", "Ca", "Ca", "Ca", "Ca", "Ca", "Ca", "O", "O", "O", "O", "O", "O", "O", "O", "O", "O", "O", "O", "O", "O", "O", "O", "O", "O", "O", "O", "O", "O", "O", "O", "O", "O", "O", "O", "O", "O", "O", "O", "O", "O", "O", "O", "O", "O", "O", "Lu", "Lu", "Lu", "Lu", "Lu", "Lu", "Lu", "Lu", "Lu", "Lu", "Lu", "Lu", "Lu", "Y", "Y", "Y", "Y", "Y", "Y", "Y", "Y", "Y", "Y", "Y", "Y", "Y"], "cell": [[5.643, 0.0, 0.0], [0.0, 5.643, 0.0], [0.0, 0.0, 48.860547]], "positions": [[1.076987, 1.545896, 48.247122], [1.133574, 1.678957, 7.433185], [1.129171, 1.680064, 15.302949], [3.955074, 1.142543, 8.274058], [3.952851, 1.135497, 16.118052], [1.620962, 4.456947, 48.212298], [1.687926, 4.500457, 7.433185], [1.69262, 4.500222, 15.292006], [4.509426, 3.964043, 8.274058], [4.514758, 3.951005, 16.109047], [0.560213, 0.207579, 1.916246], [0.583394, 0.215783, 9.817026], [0.581899, 0.200028, 17.680074], [2.275852, 3.048066, 1.997251], [2.238106, 3.037283, 9.817026], [2.236754, 3.043234, 17.683821], [1.13314, 1.682041, 4.334928], [1.133574, 1.678957, 12.200868], [1.184418, 1.626477, 20.073729], [3.968347, 1.149124, 3.505294], [3.955074, 1.142543, 11.359995], [3.943703, 1.115472, 19.178717], [1.697805, 4.521806, 4.354323], [1.687926, 4.500457, 12.200868], [1.720353, 4.518648, 20.116274], [4.528149, 3.965726, 3.510847], [4.509426, 3.964043, 11.359995], [4.538039, 3.9374, 19.149126], [5.062426, 5.430972, 5.889367], [5.059606, 5.427217, 13.743837], [3.40544, 2.608922, 5.890831], [3.404894, 2.605717, 13.743837], [3.471671, 2.528342, 21.561429], [-0.061069, -0.086367, -0.079319], [0.0, 0.0, 7.853621], [-0.000434, -0.009476, 15.710416], [2.8215, 2.8215, 7.853621], [2.822771, 2.818417, 15.709924], [0.003606, 0.001334, 3.914939], [0.0, 0.0, 11.780432], [-0.031581, -0.018782, 19.648762], [2.8309, 2.829868, 3.928984], [2.8215, 2.8215, 11.780432], [2.863548, 2.82892, 19.639159], [2.836312, 5.375413, 2.03783], [2.88432, 5.371739, 9.817026], [2.875572, 5.370243, 17.649146], [5.661512, 2.545533, 2.021491], [5.58018, 2.550239, 9.817026], [5.592823, 2.527454, 17.637625], [2.762809, 0.275792, 5.897903], [2.75868, 0.271261, 13.743837], [0.065502, 3.097583, 5.886161], [0.06282, 3.092761, 13.743837], [0.064351, 3.07085, 21.594016], [1.162577, 1.716379, 22.978149], [1.095072, 1.726242, 31.400138], [1.095639, 1.718996, 39.785907], [4.007632, 1.152011, 24.320817], [3.916572, 1.095258, 32.766385], [3.931161, 1.103765, 41.163355], [3.810921, 0.821729, 0.279221], [1.951837, 4.713752, 23.175847], [1.726428, 4.547742, 31.400138], [1.720308, 4.538498, 39.780993], [4.59008, 3.935746, 24.33576], [4.547928, 3.916758, 32.766385], [4.527243, 3.929821, 41.172324], [4.767139, 3.725399, 0.285347], [0.862889, 0.435387, 25.797397], [0.825901, 0.409324, 34.180422], [0.852248, 0.407731, 42.577019], [1.992651, 3.251168, 25.787226], [1.995599, 3.230824, 34.180422], [1.972667, 3.226598, 42.570208], [1.108616, 1.723724, 28.577768], [1.095072, 1.726242, 36.960707], [1.093294, 1.696883, 45.415746], [3.94019, 1.133103, 27.144293], [3.916572, 1.095258, 35.594459], [3.9636, 1.101582, 43.969111], [1.697173, 4.533709, 28.594759], [1.726428, 4.547742, 36.960707], [1.762021, 4.538031, 45.375548], [4.522232, 3.958018, 27.162618], [4.547928, 3.916758, 35.594459], [4.525353, 3.919244, 43.992093], [4.949162, 5.381432, 21.575975], [4.809447, 5.238959, 29.978816], [4.817099, 5.233676, 38.374744], [4.876598, 5.23372, 46.771043], [3.651416, 2.414957, 29.975518], [3.647401, 2.412176, 38.374744], [3.604855, 2.394699, 46.714422], [0.099945, 0.00525, 23.725648], [0.0, 0.0, 32.083261], [0.007761, -0.004834, 40.475409], [2.79031, 2.843129, 23.732618], [2.8215, 2.8215, 32.083261], [2.811429, 2.81706, 40.476333], [2.887284, 2.765439, -0.056726], [0.002335, 0.013373, 27.87622], [0.0, 0.0, 36.277583], [0.045958, -0.027913, 44.651498], [2.820568, 2.837431, 27.875624], [2.8215, 2.8215, 36.277583], [2.788055, 2.789369, 44.652644], [2.997152, 5.358687, 25.706165], [2.958009, 5.338799, 34.180422], [2.990504, 5.323728, 42.581119], [5.488812, 2.530047, 25.775133], [5.506491, 2.517299, 34.180422], [5.475376, 2.503699, 42.575082], [2.722508, 0.355618, 21.62867], [2.67554, 0.308464, 29.98354], [2.684991, 0.304201, 38.374744], [2.698273, 0.270176, 46.830699], [0.145373, 3.133261, 29.984072], [0.136509, 3.125701, 38.374744], [0.089521, 3.065891, 46.84615]]}}, "run_times": ["r²SCAN relaxation of a strained layer in the DFT code, 4 runs (20 atoms): 49 to 149 s each on 16 vCPUs (AMD EPYC, Intel Xeon).", "r²SCAN bands and permittivity of a strained layer in the DFT code, 2 runs (20 atoms): 67 to 70 s each on 16 vCPUs (AMD EPYC).", "r²SCAN, HSE06, dielectric-dependent hybrid and spin–orbit levels of a strained layer in the DFT code, 2 runs (20 atoms): 122 to 336 s each on 16 vCPUs (Intel Xeon).", "r²SCAN relaxation of the superlattice (120 atoms): 648 s on 16 vCPUs (Intel Xeon)."]}